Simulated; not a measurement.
{"formula": "MgAg2In2", "space_group": "P-3m1", "property": "optical response and colour of a metal", "method": {"name": "r²SCAN", "program": "dft", "known_error": "In our tests on 21 metals, its reflectance near 633 nm missed the measured one by 4 percentage points in the median, but by 19 to 28 in copper, TiN and AuAl₂, and in an earlier test by 38 in VN."}, "notes": ["The spectrum is that of independent particles, without local fields or spin–orbit coupling. The free electrons' damping isn't calculated, but taken as 0.1 eV. The transitions between bands are smeared by 0.1 eV, and their lifetimes, which would smooth peaks and dips, are left out.", "A reflectance is a flat surface's at normal incidence, and the colour is that of its mirror reflection in daylight. They and ε are means over polarisations. The film is free-standing and has that mean ε, and the sunlight is AM1.5G. The sphere is far smaller than the wavelength, and a value for a range is a mean over photon energy.", "r²SCAN puts the filled d bands of Ag too high, so any transitions from them begin too low, in a true metal by some tenths of an eV.", "The lowest plasmon is taken as the first energy at which ε₁ rises through zero with an ε₂ under 2, or under 5 if that zero is sharp. The strongest peak of energy loss can lie far higher. Over 8 eV ε₁ often grazes zero, so the plasmon can be many eV wide, and another zero could have counted. Its energy hasn't been tested against measurement."], "structure": {"cell": {"a": 4.705, "c": 5.553}, "sites": [["Mg", "1a", 0, 0, 0], ["Ag", "2d", "1/3", "2/3", 0.1397], ["In", "2d", "1/3", "2/3", 0.6392]], "relaxed_in": "r²SCAN", "starting_structure": "a guess, made by putting other elements into another crystal's structure, and relaxing or resizing it with learned potentials"}, "values": {"unscreened_plasma_energy_of_free_electrons_eV": 5.74, "least_unscreened_plasma_energy_over_polarisations_eV": 5.44, "polarisation_of_plasmon_and_onset": "along c", "lowest_plasmon_eV": 10.19, "interband_onset_eV": null, "reflectance_percent": {"450 nm": 74, "550 nm": 71, "633 nm": 64, "650 nm": 63}, "permittivity_at_633_nm": {"ε1": -0.87, "ε2": 42}, "interband_ε2": {"0.5 eV": 15, "0.75 eV": 9.9, "1 eV": 21, "1.25 eV": 23, "1.5 eV": 29, "2 eV": 41, "3 eV": 12, "5 eV": 2.2}, "plasmonic_quality_−ε1/ε2_at_633_nm": 0.02, "colour_CIELAB": {"L*": 87, "a*": -3, "b*": -3, "C*": 4}, "sunlight_absorbed_by_an_opaque_piece_percent": 35, "daylight_through_a_10_nm_film_percent": 10, "width_of_hyperbolic_range_eV": 0.0, "absorption_of_a_small_sphere_in_water_um2_per_um3": {"400 to 700 nm": 8.3, "700 to 1350 nm": 4.7}, "mean_interband_ε2_from_800_to_2500_nm": 19}, "ground_state": {"method": "r²SCAN", "program": "dft", "energy_above_hull_meV_per_atom": 1, "magnetic_order": "none"}, "notes_on_the_results": {"notes": ["The free electrons' plasma energy is 5.74 eV (5.4 across c and 6.3 along c). The plasmon is given for light polarised along c, where the crystal conducts best. That polarisation's ε₁ first rises through zero at 1.16 eV, but with an ε₂ of 39 that is too damped to count as a plasmon. The lowest zero that is sharp, or has little loss, is the plasmon at 10.19 eV.", "Up to 8 eV, the mean ε₂ of the transitions between bands has a local peak of 41 at 2.0 eV. For light polarised along c, the ε₂ of the transitions between bands is already over 1 at 0.3 eV, the lowest energy that is looked at, so no onset is given. A clear window, in which it stays under 1 just above the plasmon, is looked for only where the plasmon lies under 5 eV.", "At 633 nm, by axis, ε is 8.4 + 34i across c and −19 + 57i along c. Depending on the polarisation, it reflects 59% across c and 74% along c, a contrast of 15 points.", "Between 0.5 and 5 eV, a small sphere of it in water absorbs with its most prominent peak at 1.06 eV, where its cross-section for each volume is 5.2 μm² per μm³ and ε is 0.12 + 17i for the polarisation that absorbs most. By 5 eV that cross-section has risen further, to 217. The sphere's plasmon needs ε₁ near −3.5 and a small ε₂.", "From 1.74 eV to 2.16 eV, ε₁ is negative for one polarisation and positive for another, and that is the widest of several such stretches. But to count as hyperbolic it has to be larger in size than ε₂ in both, and no such range is 0.05 eV wide. Within that stretch it comes nearest at 1.92 eV, where ε is 9.2 + 33i across c and −16 + 57i along c."]}, "run_times": {"this_property": ["r²SCAN single point with independent-particle optics (5 atoms, 648 k-points, 69 bands, k·p interpolation between the k-points): 45 s on 4 vCPUs (AMD EPYC)."]}}